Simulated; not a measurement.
{"formula": "Hg2Ta2O7", "space_group": "Fd-3m", "property": "orbital make-up of the electronic states", "method": {"name": "r²SCAN, with Löwdin's projections of the states", "program": "our DFT code", "known_error": "In our tests on 61 crystals, our DFT code and VASP agreed within 0.05 eV on a centre and 1 point on a share nine times in ten, but another choice of orbitals often changes a share by 10 to 60% of itself, and typically moves a centre by 0.1 eV, or by 0.3 for an early metal's d and 0.7 for a metal's p."}, "notes": ["Our DFT code projects the states on free atoms' orbitals, made orthogonal by Löwdin's method, and our own script averages over energy, so counts and shares are approximate.", "A shell's centre is the mean energy of the middle 80% of its filled states, over all its element's atoms, and its marks are the means around their 10% and 90% points. Its count includes its share of the bonds, so a formally empty shell has one too.", "What a shell has below the lowest energy that is counted, as in the 2s bands of N, O and F, is left out, so its count can be short.", "Energies are from the valence-band top, and states are counted down to −12 eV, or −17 for Hg 5d. A shell may have gaps between its marks, so its centre is a mean and needn't be a level. Weight in a distant band can pull a mark far out, and the centre too.", "The shares of the highest filled and the lowest empty state are means over any states that are degenerate with them. Those within 0.3 eV can differ, since a flatter band nearby can outweigh that state.", "These states are calculated without spin–orbit coupling, which would split Hg 5d and Ta 5d."], "caution": "Some of these results are doubtful; see the notes after them.", "structure": {"origin_choice": 2, "cell": {"a": 10.482}, "sites": [["Hg", "16c", 0, 0, 0], ["Ta", "16d", 0.5, 0.5, 0.5], ["O", "8a", 0.125, 0.125, 0.125], ["O", "48f", 0.4353, 0.125, 0.125]], "relaxed_in": "r²SCAN", "starting_structure": "a calculated one from the Open Quantum Materials Database"}, "values": {"filled_shells": {"Hg 5d": {"electrons_per_atom": 9.9, "centre_eV": -4.57, "lower_mark_eV": -5.5, "upper_mark_eV": -2.5}, "Ta 5d": {"electrons_per_atom": 2.3, "centre_eV": -3.66, "lower_mark_eV": -5.2, "upper_mark_eV": -1.2}, "O 2p": {"electrons_per_atom": 5.0, "centre_eV": -2.23, "lower_mark_eV": -5.0, "upper_mark_eV": -0.3}}, "shares_within_0.3_eV_of_the_valence_band_top_percent": {"O 2p": 86, "Hg 5d": 9, "Ta 5d": 2, "the rest": 3}, "shares_within_0.3_eV_of_the_conduction_band_bottom_percent": {"O 2p": 8, "Ta 5d": 7, "Hg 5d": 1, "the rest": 84}, "shares_of_the_highest_filled_state_percent": {"O 2p": 83, "Hg 5d": 12, "Ta 5d": 1, "the rest": 4}, "shares_of_the_lowest_empty_state_percent": {"Ta 5d": 7, "O 2p": 1, "Hg 5d": 1, "the rest": 91}}, "ground_state": {"method": "r²SCAN", "program": "our DFT code", "energy_above_hull_meV_per_atom": 0, "magnetic_order": "none"}, "notes_on_the_results": {"notes": ["The rest of the states lies in shells that aren't named, such as most elements' outer s, or in no orbital, as between the atoms. At the conduction-band bottom it is so large that the named shells are a poor description. Most metals' empty p shells aren't projected on, so their neighbours' counts and shares take in part of that weight.", "The remaining notes are on the crystal's structure and ground state.", "At its size, the gap in r²SCAN is typically 20 to 40% too narrow, by our tests, and can be under half the real one."]}, "run_times": {"this_property": ["Our DFT code, r²SCAN single point with density of states (22 atoms, 4×4×4 k-mesh, 9×9×9 k-mesh for the density of states): 15 s on 16 vCPUs (Intel Xeon)."]}}